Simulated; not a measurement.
{"formula": "Hf2ZrNiPd3As4", "space_group": "Pm", "property": "orbital make-up of the electronic states", "method": {"name": "r²SCAN, with Löwdin's projections of the states", "program": "our DFT code", "known_error": "In our tests on 61 crystals, our DFT code and VASP agreed within 0.05 eV on a centre and 1 point on a share nine times in ten, but another choice of orbitals often changes a share by 10 to 60% of itself, and typically moves a centre by 0.1 eV, or by 0.3 for an early metal's d and 0.7 for a metal's p."}, "notes": ["Our DFT code projects the states on free atoms' orbitals, made orthogonal by Löwdin's method, and our own script averages over energy, so counts and shares are approximate.", "A shell's centre is the mean energy of the middle 80% of its filled states, over all its element's atoms, and its marks are the means around their 10% and 90% points. Its count includes its share of the bonds, so a formally empty shell has one too.", "Energies are from the Fermi level, and states are counted down to −12 eV, or −17 for Hf 5d, Zr 4d, As 4s and As 4p. A shell may have gaps between its marks, so its centre is a mean and needn't be a level. Weight in a distant band can pull a mark far out, and the centre too.", "Densities of states are of both spins, and are converged to about 5%, except beside narrow peaks and in dips. Those at the Fermi level are averaged over about 0.1 eV, so beside a steep edge they take in its tail.", "The rest of the states lies in shells that aren't named, such as most elements' outer s, or in no orbital, as between the atoms. Most metals' empty p shells aren't projected on, so their neighbours' counts and shares take in part of that weight.", "These states are calculated without spin–orbit coupling, which would split Hf 5d."], "structure": {"cell": {"a": 6.552, "b": 3.877, "c": 7.56, "beta": 90.45}, "sites": [["Hf", "1a", 0, 0, 0], ["Hf", "1b", 0.4282, 0.5, 0.4839], ["Zr", "1a", 0.5012, 0, 0.8568], ["Ni", "1a", 0.1131, 0, 0.6257], ["Pd", "1a", 0.5866, 0, 0.2366], ["Pd", "1b", 0.3112, 0.5, 0.1133], ["Pd", "1b", 0.8245, 0.5, 0.7303], ["As", "1a", 0.1763, 0, 0.3184], ["As", "1a", 0.7228, 0, 0.5439], ["As", "1b", 0.2091, 0.5, 0.788], ["As", "1b", 0.726, 0.5, 0.0557]], "relaxed_in": "r²SCAN", "starting_structure": "a calculated one from the Open Quantum Materials Database"}, "values": {"filled_shells": {"Hf 5d": {"electrons_per_atom": 3.0, "centre_eV": -3.23, "lower_mark_eV": null, "upper_mark_eV": -0.8}, "Zr 4d": {"electrons_per_atom": 3.1, "centre_eV": -3.01, "lower_mark_eV": -7.6, "upper_mark_eV": -0.7}, "Ni 3d": {"electrons_per_atom": 8.9, "centre_eV": -2.05, "lower_mark_eV": -3.8, "upper_mark_eV": -0.9}, "Pd 4d": {"electrons_per_atom": 9.2, "centre_eV": -3.88, "lower_mark_eV": -5.7, "upper_mark_eV": -1.9}, "As 4s": {"electrons_per_atom": 1.5, "centre_eV": -12.12, "lower_mark_eV": -13.1, "upper_mark_eV": -7.4}, "As 4p": {"electrons_per_atom": 3.7, "centre_eV": -4.25, "lower_mark_eV": -6.5, "upper_mark_eV": -1.3}}, "states_at_the_fermi_level_per_eV_per_atom": 0.098, "mean_states_per_eV_per_atom_in_ranges_from_the_fermi_level": {"−1.5 to 0 eV": 0.52, "−0.3 to 0 eV": 0.13, "0 to 0.3 eV": 0.19, "0 to 1.5 eV": 0.47}, "shares_at_the_fermi_level_percent": {"Hf 5d": 27, "As 4p": 20, "Zr 4d": 19, "Pd 4d": 16, "Ni 3d": 11, "As 4s": 2, "the rest": 5}, "states_at_the_fermi_level_per_eV_per_atom_of_its_element": {"Hf 5d": 0.15, "Zr 4d": 0.21, "Ni 3d": 0.12, "Pd 4d": 0.057, "As 4s": 0.004, "As 4p": 0.054}}, "ground_state": {"method": "r²SCAN", "program": "our DFT code", "energy_above_hull_meV_per_atom": 22, "magnetic_order": "none"}, "notes_on_the_results": {"notes": ["Part of Hf 5d lies far down, among the s bands, which pull its lower mark down to −8.5 eV, so that isn't given as a value.", "Within 1.5 eV of the Fermi level the density of states, per eV and atom and averaged over about 0.1 eV, is highest (0.84) at the lower end of that range. Within 1.5 eV of the Fermi level it is lowest (0.089) at −0.05 eV."]}, "run_times": {"this_property": ["Our DFT code, r²SCAN single point with density of states (11 atoms, 270 k-points, 1,530-point k-mesh for the density of states): 2.4 min on 16 vCPUs (Intel Xeon)."]}}